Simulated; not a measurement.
{"formula": "V5Al3", "space_group": "I4/mmm", "property": "optical response and colour of a metal", "method": {"name": "r²SCAN", "program": "dft", "known_error": "In our tests on 21 metals, its reflectance near 633 nm missed the measured one by 4 percentage points in the median, but by 19 to 28 in copper, TiN and AuAl₂, and in an earlier test by 38 in VN."}, "notes": ["The spectrum is that of independent particles, without local fields or spin–orbit coupling. The free electrons' damping isn't calculated, but taken as 0.1 eV. The transitions between bands are smeared by 0.1 eV, and their lifetimes, which would smooth peaks and dips, are left out.", "A reflectance is a flat surface's at normal incidence, and the colour is that of its mirror reflection in daylight. They and ε are means over polarisations. The film is free-standing and has that mean ε, and the sunlight is AM1.5G. The sphere is far smaller than the wavelength, and a value for a range is a mean over photon energy.", "These are the figures of the magnetic order that is given, and can change much with that order. The plasma energy and colour can be far off if the moments are false.", "The lowest plasmon is taken as the first energy at which ε₁ rises through zero with an ε₂ under 2, or under 5 if that zero is sharp. The strongest peak of energy loss can lie far higher. Over 8 eV ε₁ often grazes zero, so the plasmon can be many eV wide, and another zero could have counted. Its energy hasn't been tested against measurement.", "The remaining notes are on the crystal's structure and ground state.", "r²SCAN can give a metal moments that are too large, or that the real one lacks, and can choose the wrong order."], "structure": {"cell": {"a": 3.697, "c": 16.519}, "sites": [["V", "2a", 0, 0, 0], ["V", "8g", 0, 0.5, 0.1264], ["Al", "2b", 0, 0, 0.5], ["Al", "4e", 0, 0, 0.2492]], "relaxed_in": "r²SCAN", "starting_structure": "a calculated one from the Alexandria database"}, "values": {"unscreened_plasma_energy_of_free_electrons_eV": 3.26, "least_unscreened_plasma_energy_over_polarisations_eV": 3.12, "polarisation_of_plasmon_and_onset": "none, as they are those of the mean ε", "lowest_plasmon_eV": 18.46, "interband_onset_eV": null, "reflectance_percent": {"450 nm": 56, "550 nm": 54, "633 nm": 55, "650 nm": 55}, "permittivity_at_633_nm": {"ε1": 2.4, "ε2": 24}, "interband_ε2": {"0.5 eV": 67, "0.75 eV": 49, "1 eV": 36, "1.25 eV": 32, "1.5 eV": 28, "2 eV": 23, "3 eV": 19, "5 eV": 7.8}, "colour_CIELAB": {"L*": 79, "a*": 0, "b*": -1, "C*": 1}, "sunlight_absorbed_by_an_opaque_piece_percent": 41, "daylight_through_a_10_nm_film_percent": 19, "width_of_hyperbolic_range_eV": 0.0, "absorption_of_a_small_sphere_in_water_um2_per_um3": {"400 to 700 nm": 12, "700 to 1350 nm": 4.5}, "mean_interband_ε2_from_800_to_2500_nm": 40}, "ground_state": {"method": "r²SCAN", "program": "dft", "energy_above_hull_meV_per_atom": 80, "magnetic_order": "antiferromagnetic"}, "notes_on_the_results": {"notes": ["The free electrons' plasma energy is 3.26 eV (3.3 across c and 3.1 along c). The mean ε₁ first rises through zero at 0.96 eV, but with an ε₂ of 38 that is too damped to count as a plasmon. The lowest zero that is sharp, or has little loss, is the plasmon at 18.46 eV.", "The mean ε₂ of the transitions between bands is already over 1 at 0.3 eV, the lowest energy that is looked at, so no onset is given. A clear window, in which it stays under 1 just above the plasmon, is looked for only where the plasmon lies under 5 eV.", "At 633 nm, by axis, ε is 4.9 + 25i across c and −2.7 + 22i along c. Depending on the polarisation, it reflects 54% across c and 57% along c, a contrast of 3 points.", "The absorption of a small sphere of it in water has no strong, clear peak between 0.5 and 5 eV, but rises to 65 μm² per μm³ by 5 eV. The sphere's plasmon needs ε₁ near −3.5 and a small ε₂.", "From 1.57 eV to 2.49 eV, ε₁ is negative for one polarisation and positive for another, and that is the widest of several such stretches. But to count as hyperbolic it has to be larger in size than ε₂ in both, and no such range is 0.05 eV wide. Within that stretch it comes nearest at 2.00 eV, where ε is 4.8 + 25i across c and −2.6 + 21i along c."]}, "run_times": {"this_property": ["r²SCAN single point with independent-particle optics (8 atoms, 800 k-points, 400-point k-mesh for the optics, 99 bands, k·p interpolation between the k-points, spin-polarised): 59 s on 16 vCPUs (Intel Xeon)."]}}